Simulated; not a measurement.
{"formula": "KCu2InF8", "space_group": "I422", "property": "relaxed structure and formation energy", "method": {"name": "r²SCAN", "program": "dft", "known_error": "On oxides and halides in our tests, it missed measured formation enthalpies by 0.07 eV per atom and volumes by 1% on average. Its competing phases and elements may have used any of our builds. Put on one zero, their energies agreed within 0.13 meV per atom in nine of ten, but about one magnetic run in fifty ended in another state."}, "notes": ["A learned potential took the relaxation's first steps, and DFT finished it. No distortion of lower symmetry was looked for, except any that an order of spins or orbitals brings, so the crystal may be unstable against one.", "The hull is built from a list of measured and predicted phases of these elements, in the same method. Most of those were relaxed by a learned potential and then loosely by DFT, which in a few left the potential's cell as it was.", "In our tests the cohesive energies of 22 transition metals missed by 0.4 eV per atom on average, and a compound carries its elements' errors in proportion.", "The formation energy is relative to bcc K, fcc Cu, tetragonal In and F₂ molecules.", "Our list of phases has no other structure of this formula, so none was compared.", "Its gap is called direct or indirect in the zone of the magnetic cell, which is twice as large as the crystal's primitive cell and folds its bands.", "r²SCAN can choose the wrong magnetic order, or give one to a crystal that really has none."], "caution": "Some of these results are doubtful; see the notes after them.", "structure": {"cell": {"a": 5.578, "c": 9.972}, "sites": [["K", "2a", 0, 0, 0], ["Cu", "4d", 0, 0.5, 0.25], ["In", "2b", 0, 0, 0.5], ["F", "16k", 0.1426, 0.297, 0.6208]], "relaxed_in": "r²SCAN", "before_relaxation": {"source": "a calculated one, made by putting other elements into a structure from the Materials Project or the Crystallography Open Database and relaxing it with the learned potential PET-OMat", "space_group": "I422", "cell": {"a": 5.683, "c": 10.128}, "sites": [["K", "2a", 0, 0, 0], ["Cu", "4d", 0, 0.5, 0.25], ["In", "2b", 0, 0, 0.5], ["F", "16k", 0.1413, 0.2976, 0.6208]]}}, "values": {"formation_energy_eV_per_atom": -2.363, "energy_above_hull_meV_per_atom": 32, "cohesive_energy_eV_per_atom": 3.87, "band_gap_eV": 2.33, "gap_is_direct": false, "least_direct_gap_eV": 2.35, "density_g_per_cm3": 4.63, "volume_Å3_per_atom": 12.93, "magnetic_order": "antiferromagnetic", "kind_of_order_is_decided_in_this_method": true, "net_moment_μB_per_formula_unit": 0.0, "dimensions_of_bonding": 3, "is_polar": false, "nearest_neighbours_Å": {"Cu–F": 1.89, "In–F": 2.2, "K–F": 2.59}, "neighbours": {"K": "8 F at 2.59 Å", "Cu": "4 F at 1.89 Å [CuF₄, with angles of 88, 94 and 166°]", "In": "8 F at 2.20 Å [InF₈ square antiprism]", "F": "1 Cu at 1.89 Å, 1 In at 2.20 Å (Cu–F–In 132°) and 1 K at 2.59 Å"}, "shortest_distances_of_other_pairs_Å": {"K–Cu": 3.74, "Cu–In": 3.74, "K–In": 3.94, "Cu–Cu": 3.94}, "lowest_mixture_of_other_formulas": [{"formula": "KIn2F7", "space_group": "Immm", "share_of_atoms": 0.417, "formation_energy_eV_per_atom": -2.902, "structure_is_from": "the Materials Project"}, {"formula": "CuF2", "space_group": "P2_1/c", "share_of_atoms": 0.375, "formation_energy_eV_per_atom": -1.833, "structure_is_from": "the Materials Project"}, {"formula": "KCuF3", "space_group": "I4/mcm", "share_of_atoms": 0.208, "formation_energy_eV_per_atom": -2.39, "structure_is_from": "the Materials Project"}], "energy_above_that_mixture_meV_per_atom": 32}, "notes_on_the_results": {"notes": ["Through its 4 F, Cu shares corners with 4 In. Through its 8 F, In shares corners with 8 Cu. That count leaves out K.", "Without a U, the gap in r²SCAN of a compound with moments on an open d shell can be several times too narrow."]}, "run_times": {"relaxation_and_ground_state": ["The learned potential PET-MAD, first guess at the structure, which DFT may not use (12 atoms): 10 s on 4 vCPUs (Intel Xeon).", "r²SCAN single point, 14 runs: from 5 s (12 atoms, 36 k-points, light settings) to 37 s (12 atoms, 256 k-points, spin-polarised) on 4 vCPUs, summing to 3.5 min.", "r²SCAN single point (24 atoms, 128 k-points, spin-polarised): 21 s on 16 vCPUs (Intel Xeon).", "r²SCAN relaxation (12 atoms, 75 k-points, spin-polarised, 5 steps): 28 s on 4 vCPUs (Intel Xeon).", "r²SCAN single point with band energies, 2 runs (24 atoms, 128 k-points, spin-polarised): 29 s (bands at 43 k-points) and 29 s (bands at 27 k-points) on 16 vCPUs (Intel Xeon).", "Together these used 37 vCPU-minutes."]}}